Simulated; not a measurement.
{"series": "Cl in place of Si at the grain boundaries of CoSi (B20)", "what_changes": "the boundary", "about": "These values are gathered from the members' own records, and the series may have further members that aren't given here. A pair of members is compared in the methods that have both. The methods disagree on it if two put it in opposite orders, each by more than any stated margin, and it's otherwise too close to tell if one is within that margin. Signs are counted likewise. A percentage is null where the mean size is within the margin. Agreement between methods doesn't show that they're right.", "quantities": [{"quantity": "segregation energy, in eV: the guest's lowest form at the boundary less its lowest in the bulk, so negative where it's bound", "methods_and_checks": ["A guest is kept to its named sort of site, in the bulk too, though it may prefer another. In our tests on 6 cases in conducting compounds, twice the area moved the lowest segregation energy by 0.03 eV on average (3% of the mean size, and at most 0.05 eV), and the change in the work of separation by 0.02 eV on average (2% of the mean size, and at most 0.03 eV). Harder searches on other potentials found a form over 0.05 eV lower, in the bulk or at the boundary, in 1 of 20 random cases, and on the faces in 1 of 20. The wider cells were of NiAl, RuAl and TiN, the searches were in those, ZrN and TaN, and neither had a silicide or an antisite. Too few measurements could be compared to pass or fail our segregation energies in conducting compounds. Against the only one, a loosely measured free energy in NiAl, r²SCAN bound the guest too strongly, by 438% of the measured size."], "members": [{"member": "(110) twin boundary"}, {"member": "Σ5 (210) twin boundary"}, {"member": "Σ3 (112) twin boundary"}, {"member": "Σ3 (111) twin boundary"}]}, {"quantity": "change in the ideal work of separation, in eV for each guest, when the boundary is parted into two free faces, with the guest in its lowest form on or just under either face", "methods_and_checks": ["A guest is kept to its named sort of site, in the bulk too, though it may prefer another. In our tests on 6 cases in conducting compounds, twice the area moved the lowest segregation energy by 0.03 eV on average (3% of the mean size, and at most 0.05 eV), and the change in the work of separation by 0.02 eV on average (2% of the mean size, and at most 0.03 eV). Harder searches on other potentials found a form over 0.05 eV lower, in the bulk or at the boundary, in 1 of 20 random cases, and on the faces in 1 of 20. The wider cells were of NiAl, RuAl and TiN, the searches were in those, ZrN and TaN, and neither had a silicide or an antisite. Too few measurements could be compared to pass or fail our changes to cohesion in conducting compounds. r²SCAN had the right sign for 0 of 2 guests that mechanical tests find to strengthen NiAl's boundaries, or for 2 of 2 with the guest left where the cut finds it. No other compound was checked."], "members": [{"member": "(110) twin boundary"}, {"member": "Σ5 (210) twin boundary"}, {"member": "Σ3 (112) twin boundary"}, {"member": "Σ3 (111) twin boundary"}]}]}